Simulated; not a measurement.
{"formula": "CaAl2Si3O10·3H2O", "space_group": "Cc", "property": "electric field gradients and quadrupole couplings", "method": {"name": "r²SCAN", "program": "dft", "known_error": "In our tests on 74 crystals, 83 quadrupole couplings of various elements lay typically 10% from the measured ones, and within 25% four times in five, though small ones can be far off."}, "notes": ["The gradients are for atoms at rest. Vzz is the tensor's principal value of largest size. A coupling is the size of eQVzz/h, for the isotope's tabulated quadrupole moment Q (Stone, IAEA, INDC(NDS)-0833, 2021). A site's number counts its element's sites in the structure's order.", "Our tests had no ²H. Where water or a CH₃, NH₃ or NH₄ group turns, a measured coupling is an average, and can be far smaller.", "The remaining notes are on the crystal's structure and ground state.", "The gap in r²SCAN is typically 20 to 30% too narrow, by our tests."], "caution": "Some of these results are doubtful; see the notes after them.", "structure": {"cell": {"a": 6.512, "b": 18.956, "c": 9.771, "beta": 109.06}, "sites": [["Ca", "4a", -0.0048, 0.1073, -0.0096], ["Al", "4a", 0.1829, 0.0327, 0.3736], ["Al", "4a", 0.269, 0.2121, 0.537], ["H", "4a", 0.0694, 0.4685, 0.3849], ["H", "4a", 0.0214, 0.3943, 0.3104], ["H", "4a", 0.3349, 0.3075, 0.2107], ["H", "4a", 0.3644, 0.2012, 0.982], ["H", "4a", 0.434, 0.2551, 0.3432], ["H", "4a", 0.4523, 0.1597, 0.127], ["Si", "4a", 0.0756, 0.0824, 0.6392], ["Si", "4a", 0.1035, 0.3798, 0.9363], ["Si", "4a", 0.3952, 0.3329, 0.7687], ["O", "4a", 0.0172, 0.2186, 0.4003], ["O", "4a", 0.0398, 0.0988, 0.255], ["O", "4a", 0.1085, 0.0503, 0.798], ["O", "4a", 0.1061, 0.021, 0.5296], ["O", "4a", 0.135, 0.4228, 0.3764], ["O", "4a", 0.1698, 0.3622, 0.7913], ["O", "4a", 0.2488, 0.145, 0.654], ["O", "4a", 0.3258, 0.3888, 0.0724], ["O", "4a", 0.333, 0.2959, 0.6121], ["O", "4a", 0.3195, 0.1729, 0.0501], ["O", "4a", 0.4064, 0.3045, 0.3138], ["O", "4a", 0.4596, 0.049, 0.4093], ["O", "4a", 0.4713, 0.1867, 0.4653]], "relaxed_in": "r²SCAN", "starting_structure": "a calculated one from the Materials Project"}, "values": {"sites": {"Ca": {"Vzz_1e21_V_per_m2": 1.54, "asymmetry": 0.94, "isotope": "43Ca", "quadrupole_coupling_size_MHz": 1.52, "highest_NQR_line_MHz": 0.294}, "Al1": {"Vzz_1e21_V_per_m2": -1.05, "asymmetry": 0.6, "Vzz_axis": "at 46° to its shortest bond (to O)", "isotope": "27Al", "quadrupole_coupling_size_MHz": 3.71, "highest_NQR_line_MHz": 1.05}, "Al2": {"Vzz_1e21_V_per_m2": -0.78, "asymmetry": 0.84, "Vzz_axis": "at 19° to its shortest bond (to O)", "isotope": "27Al", "quadrupole_coupling_size_MHz": 2.78, "highest_NQR_line_MHz": 0.754}, "H1": {"Vzz_1e21_V_per_m2": 3.33, "asymmetry": 0.16, "isotope": "2H", "quadrupole_coupling_size_MHz": 0.23, "highest_NQR_line_MHz": 0.182}, "H2": {"Vzz_1e21_V_per_m2": 3.87, "asymmetry": 0.13, "isotope": "2H", "quadrupole_coupling_size_MHz": 0.267, "highest_NQR_line_MHz": 0.209}, "H3": {"Vzz_1e21_V_per_m2": 4.2, "asymmetry": 0.1, "isotope": "2H", "quadrupole_coupling_size_MHz": 0.29, "highest_NQR_line_MHz": 0.225}, "H4": {"Vzz_1e21_V_per_m2": 3.9, "asymmetry": 0.12, "isotope": "2H", "quadrupole_coupling_size_MHz": 0.269, "highest_NQR_line_MHz": 0.21}, "H5": {"Vzz_1e21_V_per_m2": 3.42, "asymmetry": 0.12, "isotope": "2H", "quadrupole_coupling_size_MHz": 0.237, "highest_NQR_line_MHz": 0.184}, "H6": {"Vzz_1e21_V_per_m2": 3.62, "asymmetry": 0.14, "isotope": "2H", "quadrupole_coupling_size_MHz": 0.25, "highest_NQR_line_MHz": 0.196}, "Si1": {"Vzz_1e21_V_per_m2": 1.77, "asymmetry": 0.47}, "Si2": {"Vzz_1e21_V_per_m2": 1.88, "asymmetry": 0.24}, "Si3": {"Vzz_1e21_V_per_m2": -1.76, "asymmetry": 0.87}, "O1": {"Vzz_1e21_V_per_m2": 5.75, "asymmetry": 0.58, "isotope": "17O", "quadrupole_coupling_size_MHz": 3.56, "highest_NQR_line_MHz": 1.01}, "O2": {"Vzz_1e21_V_per_m2": 5.43, "asymmetry": 0.83, "isotope": "17O", "quadrupole_coupling_size_MHz": 3.36, "highest_NQR_line_MHz": 0.914}, "O3": {"Vzz_1e21_V_per_m2": 5.62, "asymmetry": 0.61, "isotope": "17O", "quadrupole_coupling_size_MHz": 3.48, "highest_NQR_line_MHz": 0.982}, "O4": {"Vzz_1e21_V_per_m2": 5.11, "asymmetry": 0.83, "isotope": "17O", "quadrupole_coupling_size_MHz": 3.16, "highest_NQR_line_MHz": 0.86}, "O5": {"Vzz_1e21_V_per_m2": -14.2, "asymmetry": 0.8, "isotope": "17O", "quadrupole_coupling_size_MHz": 8.8, "highest_NQR_line_MHz": 2.41}, "O6": {"Vzz_1e21_V_per_m2": 7.93, "asymmetry": 0.51, "isotope": "17O", "quadrupole_coupling_size_MHz": 4.91, "highest_NQR_line_MHz": 1.41}, "O7": {"Vzz_1e21_V_per_m2": 5.94, "asymmetry": 0.43, "isotope": "17O", "quadrupole_coupling_size_MHz": 3.67, "highest_NQR_line_MHz": 1.07}, "O8": {"Vzz_1e21_V_per_m2": 9.15, "asymmetry": 0.17, "isotope": "17O", "quadrupole_coupling_size_MHz": 5.67, "highest_NQR_line_MHz": 1.69}, "O9": {"Vzz_1e21_V_per_m2": 5.63, "asymmetry": 0.56, "isotope": "17O", "quadrupole_coupling_size_MHz": 3.49, "highest_NQR_line_MHz": 0.992}, "O10": {"Vzz_1e21_V_per_m2": -14.3, "asymmetry": 0.8, "isotope": "17O", "quadrupole_coupling_size_MHz": 8.87, "highest_NQR_line_MHz": 2.43}, "O11": {"Vzz_1e21_V_per_m2": -14.3, "asymmetry": 0.79, "isotope": "17O", "quadrupole_coupling_size_MHz": 8.84, "highest_NQR_line_MHz": 2.42}, "O12": {"Vzz_1e21_V_per_m2": 6.24, "asymmetry": 0.49, "isotope": "17O", "quadrupole_coupling_size_MHz": 3.86, "highest_NQR_line_MHz": 1.11}, "O13": {"Vzz_1e21_V_per_m2": 6.24, "asymmetry": 0.28, "isotope": "17O", "quadrupole_coupling_size_MHz": 3.86, "highest_NQR_line_MHz": 1.14}}}, "ground_state": {"method": "r²SCAN", "program": "dft", "energy_above_hull_meV_per_atom": 8, "magnetic_order": "none"}, "notes_on_the_results": {"notes": ["By Löwdin's projections, Al1's p orbital along the axis of Vzz holds 0.40 electrons, and the two across it 0.37 each on average; Al2's p orbital along the axis of Vzz holds 0.40 electrons, and the two across it 0.38 each on average. These counts move charge from anions to cations, so they compare only between sites with like neighbours, and to about 0.03 electron. In our tests an imbalance of under 0.2 electron followed the gradient poorly.", "Where the asymmetry is near 1, Vzz's sign and axis say little."]}, "run_times": {"this_property": ["r²SCAN single point with electric field gradients (50 atoms, 81 k-points): 28 s on 16 vCPUs (AMD EPYC).", "r²SCAN single point (50 atoms, 81 k-points): 45 s on 16 vCPUs (AMD EPYC).", "Together these used 19 vCPU-minutes."]}}